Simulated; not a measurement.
{"formula": "C20H26CoF8N4O10", "space_group": "P-1", "property": "orbital make-up of the electronic states", "method": {"name": "r²SCAN+rVV10, with Löwdin's projections of the states", "program": "our DFT code", "known_error": "In our tests on 61 crystals, our DFT code and VASP agreed within 0.05 eV on a centre and 1 point on a share nine times in ten, but another choice of orbitals often changes a share by 10 to 60% of itself, and typically moves a centre by 0.1 eV, or by 0.3 for an early metal's d and 0.7 for a metal's p."}, "notes": ["Our DFT code projects the states on free atoms' orbitals, made orthogonal by Löwdin's method, and our own script averages over energy, so counts and shares are approximate.", "A shell's centre is the mean energy of the middle 80% of its filled states, over all its element's atoms, and its marks are the means around their 10% and 90% points. Its count includes its share of the bonds, so a formally empty shell has one too.", "Energies are from the valence-band top, and states are counted down to −12 eV. A shell may have gaps between its marks, so its centre is a mean and needn't be a level. Weight in a distant band can pull a mark far out, and the centre too.", "The shares of the highest filled and the lowest empty state are means over any states that are degenerate with them. Those within 0.3 eV can differ, since a flatter band nearby can outweigh that state.", "The rest of the states lies in shells that aren't named, such as most elements' outer s, or in no orbital, as between the atoms. Most metals' empty p shells aren't projected on, so their neighbours' counts and shares take in part of that weight.", "The remaining notes are on the crystal's structure and ground state.", "Without a U, the gap in r²SCAN+rVV10 of a compound with moments on an open d shell can be several times too narrow.", "r²SCAN+rVV10 can choose the wrong magnetic order, or give one to a crystal that really has none."], "caution": "Some of these results are doubtful; see the notes after them.", "structure": {"cell": {"a": 8.881, "b": 9.209, "c": 9.534, "alpha": 68.44, "beta": 88.07, "gamma": 66.04}, "sites": [["N", "2i", 0.4098, 0.4463, 0.3224], ["N", "2i", 0.4574, 0.2902, 0.5635], ["H", "2i", 0.1915, 0.6638, 0.3215], ["H", "2i", 0.253, 0.4611, 0.6335], ["H", "2i", 0.267, 1.0259, 0.9658], ["H", "2i", 0.2651, 0.8861, 0.9051], ["H", "2i", 0.311, 0.5775, 0.0938], ["H", "2i", 0.3332, 0.8814, 0.2751], ["H", "2i", 0.3795, 0.7977, 0.5906], ["H", "2i", 0.3804, 0.0194, 0.7004], ["H", "2i", 0.4347, 0.1124, 0.167], ["H", "2i", 0.4239, 0.0605, 0.3633], ["H", "2i", 0.5037, 0.3887, 0.1384], ["H", "2i", 0.4985, 0.418, 0.8601], ["H", "2i", 0.4763, 0.1921, 0.7974], ["Co", "1a", 0, 0, 0], ["C", "2i", 0.0029, 0.9234, 0.5713], ["C", "2i", 0.0135, 0.4954, 0.9209], ["C", "2i", 0.0687, 0.9244, 0.719], ["C", "2i", 0.0786, 0.3092, 0.925], ["C", "2i", 0.2874, 0.5385, 0.3882], ["C", "2i", 0.3174, 0.4395, 0.5402], ["C", "2i", 0.4327, 0.5028, 0.1621], ["C", "2i", 0.4646, 0.8539, 0.2892], ["C", "2i", 0.488, 0.011, 0.2799], ["C", "2i", 0.4887, 0.7032, 0.5698], ["O", "2i", 0.0322, 0.743, 0.0733], ["O", "2i", 0.0401, 0.9938, 0.2177], ["O", "2i", 0.2226, 0.85, 0.7543], ["O", "2i", 0.2313, 0.2325, 0.9283], ["O", "2i", 0.2531, 0.9175, 0.9949], ["F", "2i", 0.1021, 0.7768, 0.5512], ["F", "2i", 0.1344, 0.4009, 0.1718], ["F", "2i", 0.1225, 0.5639, 0.8633], ["F", "2i", 0.1528, 0.0699, 0.4236]], "relaxed_in": "r²SCAN+rVV10", "starting_structure": "a measured one from the Crystallography Open Database"}, "values": {"filled_shells": {"N 2p": {"electrons_per_atom": 2.5, "centre_eV": -6.65, "lower_mark_eV": -9.3, "upper_mark_eV": -3.2}, "H 1s": {"electrons_per_atom": 0.6, "centre_eV": -6.78, "lower_mark_eV": -10.0, "upper_mark_eV": -4.3}, "Co 3d": {"electrons_per_atom": 7.2, "centre_eV": -1.74, "lower_mark_eV": -4.9, "upper_mark_eV": 0.0}, "C 2p": {"electrons_per_atom": 2.3, "centre_eV": -6.74, "lower_mark_eV": -10.5, "upper_mark_eV": -3.0}, "O 2p": {"electrons_per_atom": 4.8, "centre_eV": -4.81, "lower_mark_eV": -8.6, "upper_mark_eV": -2.2}, "F 2p": {"electrons_per_atom": 5.1, "centre_eV": -7.17, "lower_mark_eV": -10.6, "upper_mark_eV": -5.2}}, "shares_within_0.3_eV_of_the_valence_band_top_percent": {"Co 3d": 91, "O 2p": 6, "C 2p": 1, "the rest": 1}, "shares_within_0.3_eV_of_the_conduction_band_bottom_percent": {"Co 3d": 95, "O 2p": 3, "the rest": 1}, "shares_of_the_highest_filled_state_percent": {"Co 3d": 89, "O 2p": 8, "C 2p": 2, "the rest": 1}, "shares_of_the_lowest_empty_state_percent": {"Co 3d": 95, "O 2p": 3, "C 2p": 1, "the rest": 1}, "other_spins_edge_below_the_valence_band_top_eV": 0.66, "other_spins_edge_above_the_conduction_band_bottom_eV": 0.92, "top_and_bottom_have_opposite_spins": false}, "ground_state": {"method": "r²SCAN+rVV10", "program": "our DFT code", "energy_above_hull_meV_per_atom": 250, "magnetic_order": "ferromagnetic", "kind_of_order_is_decided_in_this_method": false}, "notes_on_the_results": {"notes": ["What a shell has below the lowest energy that is counted, as in the 2s bands of N, O and F, is left out, so its count can be short. That limit may run through a band here, so the marks and centres of C 2p and F 2p may depend on it.", "The remaining notes are on the crystal's structure and ground state.", "The magnetic order is undecided, since the lowest states are too close to rank with confidence. The spins lie 8.9 Å or more apart and hardly couple, so they would be paramagnetic at all but the lowest temperatures."]}, "run_times": {"this_property": ["Our DFT code, r²SCAN+rVV10 single point with density of states (69 atoms, 36 k-points, 7×7×7 k-mesh for the density of states, spin-polarised): 7.2 min on 16 vCPUs (AMD EPYC)."]}}